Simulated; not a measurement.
{"formula": "UTeI", "space_group": "Pmmn", "property": "refractive index and optical absorption", "method": {"name": "r²SCAN+rVV10 by independent particles, moved to HSE06's gap, without excitons, local fields, phonons or spin–orbit coupling", "program": "dft", "known_error": "We have no test on magnets, and in our tests on 54 other crystals with direct gaps over 1.2 eV, it missed the refractive index measured below the gap by 3% on average."}, "notes": ["Spin–orbit coupling, which is left out, splits a partly filled f shell, and may change the gap and this spectrum markedly.", "The onsets share the error of HSE06's gap. We have no test on such magnets, and in our tests on four magnetic dioxides of actinides HSE06 missed the measured gap by 0.3 eV on average.", "The remaining notes are on the crystal's structure and ground state.", "A partly filled 5f shell has several states in r²SCAN, and a calculation can end in one that is up to 0.1 eV per atom above the lowest, with another gap and another ranking of the magnetic orders.", "The ground state's moments on uranium are the spins alone, without the orbital moments that spin–orbit coupling brings. The real moments on uranium, and their order, may be quite different, or they may vanish.", "r²SCAN puts the filled 5f levels of uranium too high and the empty ones too low, so the real gap may be much wider than r²SCAN's.", "With spin–orbit coupling a gap in r²SCAN+rVV10 is usually too narrow, so it needn't be nearer the real one than the gap without.", "r²SCAN+rVV10 can choose the wrong magnetic order, or give one to a crystal that really has none."], "caution": "Some of these results are doubtful; see the notes after them.", "structure": {"origin_choice": 2, "cell": {"a": 4.517, "b": 6.27, "c": 8.722}, "sites": [["U", "2a", 0.25, 0.25, 0.1427], ["Te", "2b", 0.25, 0.75, 0.1144], ["I", "2b", 0.25, 0.75, 0.6076]], "relaxed_in": "r²SCAN+rVV10", "starting_structure": "a calculated one from the Alexandria database"}, "values": {"refractive_index_at_long_wavelengths": 2.55, "electronic_permittivity": 6.52, "refractive_index_at_589_nm": 2.19, "refractive_index_at_589_nm_by_polarisation": {"along a": 1.9, "along b": 2.42, "along c": 2.31}, "birefringence_at_long_wavelengths": 0.275, "birefringence_at_589_nm": 0.467, "abbe_number": null, "onset_of_direct_absorption_at_1_per_μm_eV": 1.49, "onset_above_band_gap_eV": 0.02, "onset_of_direct_absorption_at_10_per_μm_eV": 1.69, "direct_absorption_at_589_nm_per_μm": 19, "efficiency_of_an_ideal_solar_cell_0.5_μm_thick_by_direct_absorption_percent": 31.5}, "ground_state": {"method": "r²SCAN+rVV10", "program": "dft", "energy_above_hull_meV_per_atom": 77, "magnetic_order": "antiferromagnetic"}, "notes_on_the_results": {"notes": ["Every transition is moved up by 0.97 eV, which makes the least direct gap 1.49 eV, as in HSE06. That is also its band gap, to within 0.02 eV.", "The transition across r²SCAN+rVV10's least direct gap is weak: its Kane energy 2|p|²/m is 0.31 eV, as a mean over polarisations (0.92 along a, 0.00 along b and 0.00 along c). The first transition at that point whose mean Kane energy is 1 eV or more lies 2.34 eV higher.", "Some polarisation reaches 1 per μm at 1.49 eV, and at 1.66 eV all of them do, a spread of 0.17 eV. By axis, it is first reached at 1.49 eV along a, 1.62 eV along b and 1.61 eV along c.", "Up to 8 eV, the mean ε₂, smoothed by 0.1 eV, has peaks of 5.0 at 1.9 eV, 7.1 at 4.2 eV and 7.9 at 7.7 eV.", "Light of 589 nm lies above the direct gap, so the index there is the real part of a complex one, which we haven't tested and which can change fast with the wavelength. The mean index doesn't rise from 656 nm to 486, where it is 2.70 and 2.28, so it has no Abbe number.", "Sunlight (AM1.5G) offers 29.9 mA/cm² above the band gap of 1.48 eV, of which a film 500 nm thick on a mirror, with no reflection at its front, absorbs 29.1. With only the radiative loss of a perfect absorber with that gap, a film's efficiency would be 31.5%. That is as uncertain as the absorption near the edge.", "The shift exceeds the gap that it corrects, so the strength of the absorption near the edge is uncertain. Where that absorption is strong, the index is uncertain too, even at long wavelengths. In a magnet one shift for all transitions is crude, and those within an ion's own shell, which colour many such crystals, are missing. Its magnetic order, with its orbitals, has less symmetry than the given structure, and so adds to any difference between polarisations. Domains, or warmth, would average that part out. Local fields would lower the index and the absorption most for light polarised perpendicular to its layers. In our tests on four layered semiconductors, that index less the one within the layers was 0.2 to 0.6 too high, so a large birefringence may be half the real one, and a small one many times too small or of the wrong sign. With uranium, spin–orbit coupling could lower the edge by anything from almost nothing to about 1.2 eV, and no value from this spectrum is corrected for that. If p, d or f levels of uranium, Te and I form a band edge, spin–orbit coupling mixes them, which can brighten a weak or forbidden transition, though not one that parity forbids, and can shrink the spread between polarisations. r²SCAN+rVV10 misplaces the f levels of uranium, so the transitions from or to them are unreliable.", "The order of its spins splits polarisations that the given structure makes alike, so the spread of the onsets is unsure, and the birefringence may owe something to that order.", "The remaining notes are on the crystal's structure and ground state.", "In its magnetic order, a distortion shifts atoms by up to 0.02 Å, which is averaged out in the structure that is given."]}, "run_times": {"this_property": ["HSE06 single point with band energies, with its SCF unconverged, 2 runs (12 atoms, 18 k-points, bands at 8 k-points, spin-polarised): 2.1 to 3.3 min each on 16 vCPUs.", "PBEsol+U single point, 2 runs (12 atoms, 6 k-points, spin-polarised): 34 s to 4.4 min each on 4 vCPUs (Intel Xeon).", "PBEsol+U search for the lowest filling of the orbitals (12 atoms, 6 k-points, spin-polarised, light settings): 6.2 min on 4 vCPUs (Intel Xeon).", "HSE06 single point with band energies (12 atoms, 18 k-points, bands at 8 k-points, spin-polarised): 20 min on 16 vCPUs (Intel Xeon).", "r²SCAN+rVV10 single point with independent-particle optics, 2 runs (12 atoms, 96 k-points, spin-polarised): 18 min (1 k-point for the optics, 70 empty bands) and 21 min (130 empty bands, k·p interpolation between the k-points) on 16 vCPUs.", "Together these used 18 vCPU-hours."]}}